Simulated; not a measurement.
{"formula": "C2H4BrN3", "space_group": "P2_1/c", "property": "effective masses", "method": {"name": "r²SCAN+rVV10 without spin–orbit coupling or phonons, as the bare bands' conductivity masses, averaged over each edge's carriers at 300 K", "program": "The DFT code and BoltzTraP2 26.3.1"}, "notes": ["A carrier's mass is the harmonic mean over directions.", "The distance to the next band is the least at one k-point, among the states within 0.1 eV of the edge.", "Values are capped at 50 mₑ. A heavier mass is only rough, and the interpolation's noise can make it far too light.", "Coordinates of k are in the reciprocal axes of the conventional cell.", "The remaining notes are on the crystal's structure and ground state.", "In a crystal of molecules, the gap in r²SCAN+rVV10 was typically 35 to 45% narrower than by G₀W₀ in our tests."], "caution": "Some of these results are doubtful; see the notes after them.", "structure": {"cell": {"a": 4.832, "b": 10.167, "c": 9.741, "beta": 104.56}, "sites": [["C", "4e", 0.0112, 0.176, 0.117], ["C", "4e", 0.1647, 0.6485, -0.0022], ["H", "4e", 0.0615, 0.0971, 0.1928], ["H", "4e", 0.2633, 0.1377, 0.9712], ["H", "4e", 0.2862, 0.7042, 0.8113], ["H", "4e", 0.2908, 0.5609, 0.0285], ["N", "4e", 0.0161, 0.1946, 0.4345], ["N", "4e", 0.1233, 0.196, 0.0087], ["N", "4e", 0.1737, 0.7261, 0.8857], ["Br", "4e", 0.4647, 0.063, 0.7955]], "relaxed_in": "r²SCAN+rVV10", "starting_structure": "a measured one from the Crystallography Open Database"}, "values": {"electron_mass_mₑ": 7.3, "electron_masses_by_direction_mₑ": {"at 19° from a": 5.1, "along b": 5.6, "at 19° from the normal to the ab plane": 30}, "electron_density_of_states_mass_mₑ": 9.5, "effective_density_of_conduction_states_at_300_K_per_cm3": 7.3e+20, "conduction_bottom_at": "near k = (0.45, 0, −0.41)", "distance_to_the_next_conduction_band_eV": 0.0, "hole_mass_mₑ": 18, "hole_masses_by_direction_mₑ": {"at 23° from [101]": 11, "along b": 15, "at 16° from [10−1]": "over 50"}, "hole_density_of_states_mass_mₑ": 18, "effective_density_of_valence_states_at_300_K_per_cm3": 2e+21, "valence_top_at": "near k = (0.11, 0, −0.39)", "distance_to_the_next_valence_band_eV": 0.0}, "ground_state": {"method": "r²SCAN+rVV10", "program": "dft", "energy_above_hull_meV_per_atom": 216, "magnetic_order": "none"}, "notes_on_the_results": {"notes": ["Holes, whose edge lies at a point near k = (0.11, 0, −0.39): 11.3 mₑ at 23° from [101], 15.0 along b and 75 at 16° from [10−1], with a harmonic mean of 17.8. Their density-of-states mass, with all bands and valleys, is 18.2 mₑ. At the edge's own wavevector, the next band lies 0.10 eV lower. Among the states within 0.1 eV of the edge, that vertical distance falls to zero.", "HSE06 puts the valence top at zone-boundary point k = (0.5, 0, 0), so the holes' masses may differ from these.", "With spin–orbit coupling the valence top is at Γ, so the holes' masses may differ from these.", "The remaining notes are on the crystal's structure and ground state.", "Its volume ends 5% smaller than in the measured structure from which it began. The calculation leaves out thermal and zero-point expansion."], "on_the_method": {"known_error": "We have no test on crystals of molecules or on bands as narrow as its electrons' and holes', whose masses depend strongly on the functional, and whose real carriers often hop as small polarons."}}, "run_times": {"this_property": ["r²SCAN+rVV10 single point with band energies, 6 runs (40 atoms, 24 k-points): from 6 s (bands at 2 k-points) to 86 s (bands at 320 k-points) on 16 vCPUs, summing to 3.3 min.", "BoltzTraP2, band interpolation and Boltzmann transport (40 atoms, 16 bands, 522 irreducible k-points): 5 s on 4 vCPUs (Intel Xeon).", "Together these used 53 vCPU-minutes."]}}